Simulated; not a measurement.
{"formula": "K2TaCl4F2", "space_group": "C2/m", "property": "relaxed structure and formation energy", "method": {"name": "r²SCAN+rVV10", "program": "dft"}, "notes": ["The values with spin–orbit coupling rest on a further run, with no atom moved and the spins started along c. All the others leave it out.", "The hull is built from a list of measured and predicted phases of these elements, in the same method. Most of those were relaxed by a learned potential and then loosely by DFT, which in a few left the potential's cell as it was.", "In our tests the cohesive energies of 22 transition metals missed by 0.4 eV per atom on average, and a compound carries its elements' errors in proportion.", "A label such as Cl1 counts that element's sites, in the structure's order.", "The formation energy is relative to bcc K, bcc Ta, Cl₂ molecules and F₂ molecules.", "Our list of phases has no other structure of this formula, so none was compared.", "Its gap is called direct or indirect in the zone of the magnetic cell, which is twice as large as the crystal's primitive cell and folds its bands.", "Without a U, the gap in r²SCAN+rVV10 of a compound with moments on an open d shell can be several times too narrow.", "The magnetic orders were compared without spin–orbit coupling, which is strong on Ta, and can change which is lowest.", "r²SCAN+rVV10 can choose the wrong magnetic order, or give one to a crystal that really has none."], "values": {"formation_energy_eV_per_atom": -2.436, "energy_above_hull_meV_per_atom": 16, "cohesive_energy_eV_per_atom": 4.35, "band_gap_eV": 1.41, "gap_is_direct": true, "least_direct_gap_eV": 1.41, "density_g_per_cm3": 3.48, "volume_Å3_per_atom": 23.26, "magnetic_order": "antiferromagnetic", "kind_of_order_is_decided_in_this_method": true, "net_moment_μB_per_formula_unit": 0.0, "formation_energy_with_spin_orbit_eV_per_atom": -2.435, "band_gap_with_spin_orbit_eV": 1.34, "dimensions_of_bonding": 3, "is_polar": false, "nearest_neighbours_Å": {"Ta–F": 1.91, "Ta–Cl": 2.44, "K–F": 2.95}, "neighbours": {"K": "2 F at 2.95 Å (87° apart) and 8 Cl at 3.26 to 3.33 Å", "Ta": "2 F at 1.91 Å (180° apart) and 4 Cl at 2.44 Å [TaF₂Cl₄ octahedron, angles 87 to 93°]", "Cl1": "1 Ta at 2.44 Å and 4 K (2 at 3.26 and 2 at 3.32 Å)", "Cl2": "1 Ta at 2.44 Å and 4 K (2 at 3.29 and 2 at 3.33 Å)", "F": "1 Ta at 1.91 Å and 2 K at 2.95 Å"}, "shortest_distances_of_other_pairs_Å": {"K–Ta": 3.89}, "lowest_mixture_of_other_formulas": [{"formula": "K2TaF7", "space_group": "P2_1/c", "share_of_atoms": 0.318, "formation_energy_eV_per_atom": -3.501, "structure_is_from": "the Materials Project"}, {"formula": "KTaCl6", "space_group": "C2/c", "share_of_atoms": 0.302, "formation_energy_eV_per_atom": -1.865, "structure_is_from": "the Materials Project"}, {"formula": "K2Ta3Cl9", "space_group": "C2/m", "share_of_atoms": 0.194, "formation_energy_eV_per_atom": -1.806, "structure_is_from": "the Materials Project"}, {"formula": "KCl", "space_group": "Fm-3m", "share_of_atoms": 0.186, "formation_energy_eV_per_atom": -2.288, "structure_is_from": "the Materials Project"}], "energy_above_that_mixture_meV_per_atom": 16}, "structure": {"cell": {"a": 8.563, "b": 9.871, "c": 6.486, "beta": 130.21}, "sites": [["K", "4g", 0, 0.2171, 0], ["Ta", "2c", 0, 0, 0.5], ["Cl", "4h", 0, 0.2473, 0.5], ["Cl", "4i", 0.2891, 0, 0.983], ["F", "4i", 0.171, 0, 0.4064]], "relaxed_in": "r²SCAN+rVV10", "before_relaxation": {"source": "a calculated one, made by putting other elements into a structure from the Materials Project or the Crystallography Open Database and relaxing it with the learned potential PET-OMat", "space_group": "C2/m", "cell": {"a": 9.12, "b": 10.178, "c": 6.805, "beta": 132.05}, "sites": [["K", "4g", 0, 0.2172, 0], ["Ta", "2c", 0, 0, 0.5], ["Cl", "4h", 0, 0.2407, 0.5], ["Cl", "4i", 0.2901, 0, 0.9717], ["F", "4i", 0.1558, 0, 0.4006]]}}, "notes_on_the_results": {"notes": ["DFT reaches this structure both by itself and after a learned potential has taken the relaxation's first steps. No distortion of lower symmetry was looked for, except any that an order of spins or orbitals brings, so the crystal may be unstable against one."], "on_the_method": {"known_error": "On compounds with a large volume per atom in our tests, it missed measured formation enthalpies by 0.06 eV per atom and volumes by 1.7% on average. Its competing phases and elements may have used any of our builds. Put on one zero, their energies agreed within 0.13 meV per atom in nine of ten, but about one magnetic run in fifty ended in another state."}}, "run_times": {"relaxation_and_ground_state": ["r²SCAN+rVV10 single point, 7 runs (9 atoms): from 11 s (48 k-points, light settings) to 23 s (4×4×4 k-mesh, spin-polarised, light settings) on 4 vCPUs (Intel Xeon), summing to 2.1 min.", "r²SCAN+rVV10 single point, 8 runs (spin-polarised): from 4 s (18 atoms, 30 k-points, light settings) to 21 s (18 atoms, 100 k-points) on 16 vCPUs, summing to 67 s.", "r²SCAN+rVV10 relaxation, 4 runs (9 atoms, spin-polarised): from 4 s (3×3×3 k-mesh, 5 steps) to 9 s (48 k-points, 7 steps) on 16 vCPUs, summing to 26 s.", "r²SCAN+rVV10 single point with band energies, 4 runs (18 atoms, spin-polarised): from 19 s (16 k-points, bands at 11 k-points) to 42 s (100 k-points, bands at 39 k-points) on 16 vCPUs (Intel Xeon), summing to 2.1 min.", "r²SCAN+rVV10+SOC single point with band energies (18 atoms, 16 k-points, bands at 11 k-points): 38 s on 16 vCPUs (Intel Xeon).", "Together these used 77 vCPU-minutes."]}}